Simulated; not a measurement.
{"formula": "Sr2Rh3AgSn4", "space_group": "P-4m2", "property": "relaxed structure and formation energy", "method": {"name": "r²SCAN", "program": "dft", "known_error": "On alloys and other crystals with few anions or none in our tests, it missed measured formation enthalpies by 0.05 eV per atom and volumes by 1.5% on average. Its competing phases and elements may have used any of our builds. Put on one zero, their energies agreed within 0.13 meV per atom in nine of ten, but about one magnetic run in fifty ended in another state."}, "notes": ["A learned potential took the relaxation's first steps, and DFT finished it. No distortion of lower symmetry was looked for, except any that an order of spins or orbitals brings, so the crystal may be unstable against one.", "The values with spin–orbit coupling rest on a further run, with no atom moved. All the others leave it out.", "The hull is built from a list of measured and predicted phases of these elements, in the same method. Most of those were relaxed by a learned potential and then loosely by DFT, which in a few left the potential's cell as it was.", "In our tests the cohesive energies of 22 transition metals missed by 0.4 eV per atom on average, and a compound carries its elements' errors in proportion.", "The states at the Fermi level are averaged over about 0.1 eV.", "A label such as Rh1 counts that element's sites, in the structure's order.", "The formation energy is relative to fcc Sr (ferromagnetic in r²SCAN, unlike the real metal; the moments lower that metal by about 8 meV per Sr atom), fcc Rh, fcc Ag and grey Sn.", "Our list of phases has no other structure of this formula, so none was compared.", "r²SCAN puts grey tin, the reference for Sn, about 0.1 eV per atom too far below white tin, the metal (against the real difference in Mehl et al., arXiv:2010.07168). So a metal's formation energy can be about 0.1 eV too high for each Sn atom, as our fit to measured intermetallics also finds, with a wide scatter. That changes its energy above the hull only where elemental Sn is a competing phase."], "structure": {"cell": {"a": 4.658, "c": 10.579}, "sites": [["Sr", "2g", 0, 0.5, 0.2473], ["Rh", "1a", 0, 0, 0], ["Rh", "2g", 0, 0.5, 0.6229], ["Ag", "1b", 0.5, 0.5, 0], ["Sn", "1c", 0.5, 0.5, 0.5], ["Sn", "1d", 0, 0, 0.5], ["Sn", "2g", 0, 0.5, 0.8696]], "relaxed_in": "r²SCAN", "before_relaxation": {"source": "a calculated one from the Alexandria database", "space_group": "P-4m2", "cell": {"a": 4.71, "c": 10.585}, "sites": [["Sr", "2g", 0, 0.5, 0.2466], ["Rh", "1a", 0, 0, 0], ["Rh", "2g", 0, 0.5, 0.622], ["Ag", "1b", 0.5, 0.5, 0], ["Sn", "1c", 0.5, 0.5, 0.5], ["Sn", "1d", 0, 0, 0.5], ["Sn", "2g", 0, 0.5, 0.8697]]}}, "values": {"formation_energy_eV_per_atom": -0.568, "energy_above_hull_meV_per_atom": 52, "cohesive_energy_eV_per_atom": 4.15, "band_gap_eV": 0.0, "states_at_fermi_level_per_eV_per_atom": 0.57, "unenhanced_sommerfeld_coefficient_mJ_per_K2_per_mol_of_atoms": 1.35, "density_g_per_cm3": 7.72, "volume_Å3_per_atom": 22.95, "magnetic_order": "none", "formation_energy_with_spin_orbit_eV_per_atom": -0.566, "band_gap_with_spin_orbit_eV": 0.0, "states_at_fermi_level_with_spin_orbit_per_eV_per_atom": 0.58, "dimensions_of_bonding": 3, "is_polar": false, "nearest_neighbours_Å": {"Rh–Sn": 2.61, "Ag–Sn": 2.71, "Sr–Rh": 3.5}, "neighbours": {"Sr": "6 Rh (2 at 3.50 and 4 at 3.57 Å), 2 Ag at 3.50 Å and 8 Sn (4 at 3.52 and 4 at 3.55 Å) [1 more Sn at 3.99 Å]", "Rh1": "4 Sn at 2.71 Å, 4 Ag at 3.29 Å and 4 Sr at 3.50 Å", "Rh2": "5 Sn (1 at 2.61 and 4 at 2.67 Å) and 4 Sr at 3.57 Å", "Ag": "4 Sn at 2.71 Å, 4 Rh at 3.29 Å and 4 Sr at 3.50 Å", "Sn1 and Sn2": "4 Rh at 2.67 Å, 4 Sn at 3.29 Å and 4 Sr at 3.55 Å", "Sn3": "3 Rh (1 at 2.61 and 2 at 2.71 Å), 2 Ag at 2.71 Å and 4 Sr at 3.52 Å [1 more Sr at 3.99 Å]"}, "lowest_mixture_of_other_formulas": [{"formula": "SrRh2Sn2", "space_group": "P4/nmm", "share_of_atoms": 0.583, "formation_energy_eV_per_atom": -0.679, "structure_is_from": "OQMD"}, {"formula": "SrAgSn", "space_group": "Imm2", "share_of_atoms": 0.2, "formation_energy_eV_per_atom": -0.578, "structure_is_by_analogy": true}, {"formula": "SrRh4Sn6", "space_group": "I-42m", "share_of_atoms": 0.183, "formation_energy_eV_per_atom": -0.594, "structure_is_from": "OQMD"}, {"formula": "Ag", "share_of_atoms": 0.033}], "energy_above_that_mixture_meV_per_atom": 52}, "notes_on_the_results": {"notes": ["No lower state came from starting with parallel or opposed spins."]}, "run_times": {"relaxation_and_ground_state": ["The learned potential PET-MAD, first guess at the structure, which DFT may not use (10 atoms): 14 s on 4 vCPUs (Intel Xeon).", "r²SCAN single point, 6 runs (10 atoms): from 14 s (144 k-points, light settings) to 28 s (384 k-points) on 4 vCPUs (AMD EPYC), summing to 2.3 min.", "r²SCAN single point, 3 runs (20 atoms, 72 k-points, spin-polarised, light settings): 15 to 17 s each on 16 vCPUs (AMD EPYC), summing to 49 s.", "r²SCAN relaxation, 2 runs (10 atoms): 15 s (192 k-points, 6 steps) and 21 s (384 k-points, 5 steps) on 16 vCPUs (AMD EPYC).", "r²SCAN single point with band energies (10 atoms, 196 k-points, bands at 121 k-points): 13 s on 16 vCPUs (AMD EPYC).", "r²SCAN single point with density of states (10 atoms, 147 k-points, 1,176-point k-mesh for the density of states): 16 s on 16 vCPUs (AMD EPYC).", "r²SCAN+SOC single point with density of states (10 atoms, 147 k-points, 1,176-point k-mesh for the density of states): 57 s on 16 vCPUs (AMD EPYC).", "Together these used 56 vCPU-minutes."]}}